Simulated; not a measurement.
{"molecule": "ZnCpEt", "what": "The cross section and rate for the ionisation of (cyclopentadienyl)(ethyl)zinc by electrons, with its polarisability, in the gas", "formula": "C7H10Zn", "ligands": {"Cp": "cyclopentadienyl", "Et": "ethyl"}, "about": "Each species is calculated as one molecule in vacuum, in its lowest form found. Molecules are chosen to fill series, and some have never been made.", "series": ["The ions of ZnEtX, in the gas", "The ions of ZnCpX, in the gas", "The ions of ZnCp₂₋ₙEtₙ, in the gas"], "method": {"structure": "The lowest form found of the neutral, a singlet, from starts that the learned potential OrbMol-v2 proposed. It was relaxed in ωB97X-D3(BJ), in PySCF.", "cross_section": "The binary-encounter-Bethe (BEB) model of Kim and Rudd (Phys. Rev. A 50, 3954), a formula with no fitted constant, on the binding and kinetic energies of Hartree–Fock orbitals from PySCF 2.15.1. Those are in def2-TZVP. The level with the largest share (99%) of the orbital that ωB97X-D3(BJ)'s ion lacks is moved to ωB97M-V's vertical ionisation energy, as is any that lies above that, and the others keep Hartree–Fock's energies, which are often too deep. The rates depend strongly on those levels, so they're rougher than the peak. It's the total over all the ions that a collision gives, but leaves out excitation followed by autoionisation. Orbitals of like energies are listed together. Atoms beyond Ne have that basis uncontracted, and SBKJC core potentials, after Huo and Kim (Chem. Phys. Lett. 319, 576). Ionisation from those cores is left out.", "on_G₀W₀'s_levels": "The same sum, on ωB97X-D3(BJ)'s orbitals in that basis, with their binding energies from PySCF's G₀W₀ (density-fitted, by analytic continuation), and with no level moved. Each estimates a band of the photoelectron spectrum, without spin–orbit coupling, though beyond about 20 eV a real band often breaks up into satellites. Levels that DFT puts deeper than 40 eV only keep DFT's energies, and are marked so. A level's make-up is Löwdin's, in the free atoms' orbitals.", "dipole_and_polarisability": "ωB97M-V without its VV10 term, in PySCF, with all electrons in x2c-TZVPPall and diffuse functions. The polarisability is the electronic part alone, from the dipole in small static fields."}, "checks_against_measurements": ["On 13 measured peak cross sections of main-group molecules (etchants, CO2 and halides of Si, Ga, Ge and Sn), BEB on Hartree–Fock's levels is off by a mean of 1.54 Å² (20.6%), and it misses the limits that were set beforehand (20% in values, 50% in their differences, and 85% of those with the right sign). Its mean signed error is -9.8%, and its largest is 3.71 Å². Its differences between related molecules are 38% off, and 10 of the 11 that are clearly not zero have the right sign. On those 13, BEB on G₀W₀'s levels is off by 22.7%, and misses the limits too. On 7 more (alcohols, oxides of nitrogen and C2H2), which are too few to judge, the two are off by 12.5% and 20.6%, or 16.1% and 19.5% with a rough value for SiMe4.", "The rates, and the cross sections away from the peak, aren't checked.", "On 240 measured photoelectron bands up to 20 eV, of 50 small closed-shell molecules with no metal (matched in order), G₀W₀ is off by a mean of 0.24 eV (1.6%) and at most 1.0 eV, which passes the limit of 3% that was set beforehand. On 58 measured first bands of closed shells, many with heavy atoms, G₀W₀ is off by a mean of 0.15 eV (1.3%) and at most 0.5 eV, which passes the limit of 3% that was set beforehand. Radicals' aren't checked.", "On 16 measured polarisabilities (of hydrides, halides, three metallocenes and OsO4), ωB97M-V is off by a mean of 0.31 Å³ (3.6%), which passes the limit of 6% that was set beforehand, as do its trends. It had no case like this one, so this counts as unchecked."], "vertical_ionisation_energy_eV": {"ωB97M-V": 8.56, "PBE0-D3(BJ)": 8.49, "r²SCAN-D4": 8.39, "B2GP-PLYP-D3(BJ)": 8.59}, "Hartree–Fock_orbitals_[binding_eV,kinetic_eV,electrons]": [[8.7, 33.3, 4, "moved to the ionisation energy"], [9.7, 32.3, 2], [12.7, 28.5, 2], [13.3, 33.2, 2], [14.4, 36.9, 4], [14.8, 26.8, 2], [15.0, 36.6, 4], [15.5, 26.5, 4], [19.1, 55.9, 2], [20.1, 62.8, 4], [20.7, 202.7, 2], [21.2, 281.8, 8], [22.2, 90.2, 2], [26.3, 44.9, 4], [26.9, 35.7, 2], [32.1, 38.0, 2], [105.7, 151.1, 6], [157.9, 79.1, 2], [305.5, 435.9, 14]], "BEB_cross_section_Å²": {"10 eV": 0.584, "12 eV": 1.62, "15 eV": 3.31, "20 eV": 7.21, "30 eV": 12.9, "50 eV": 17.8, "70 eV": 18.9, "100 eV": 18.5, "200 eV": 15.0, "500 eV": 9.13, "1000 eV": 5.66}, "its_peak": {"eV": 76, "Å²": 18.9}, "BEB_rate_coefficient_for_Maxwellian_electrons_m³_per_s": {"kT = 2 eV": {"value": 8e-16, "with_the_methods'_highest_and_lowest_ionisation_energies": [7.9e-16, 8.7e-16]}, "kT = 3 eV": {"value": 5.1e-15, "with_the_methods'_highest_and_lowest_ionisation_energies": [5.1e-15, 5.5e-15]}, "kT = 5 eV": {"value": 2.8e-14, "with_the_methods'_highest_and_lowest_ionisation_energies": [2.8e-14, 2.9e-14]}, "kT = 10 eV": {"value": 1.4e-13, "with_the_methods'_highest_and_lowest_ionisation_energies": [1.3e-13, 1.4e-13]}}, "on_G₀W₀'s_levels": {"G₀W₀_levels_[binding_eV,kinetic_eV,electrons,make-up]": [[8.7, 40.3, 4, "95% C 2p"], [9.4, 34.8, 2, "66% C 2p"], [12.1, 30.8, 2, "51% C 2p, 47% H 1s"], [12.5, 37.0, 2, "75% C 2p, 20% H 1s"], [13.1, 37.9, 4, "78% C 2p"], [13.8, 47.2, 6, "71% C 2p"], [14.0, 29.6, 2, "68% C 2p, 27% H 1s"], [14.7, 34.4, 2, "62% C 2p, 31% H 1s"], [16.0, 234.9, 2, "75% Zn 3d"], [16.3, 283.8, 8, "93% Zn 3d"], [17.7, 51.3, 2, "50% C 2p, 27% H 1s"], [18.0, 43.9, 4, "47% C 2p, 24% C 2s"], [19.7, 41.9, 2, "38% C 2s, 35% H 1s"], [22.5, 43.4, 4, "55% C 2s, 30% C 2p"], [23.5, 35.9, 2, "61% C 2s, 30% H 1s"], [27.0, 38.3, 2, "63% C 2s, 26% C 2p"], [90.1, 150.5, 6, "100% Zn 3p", "DFT's"], [137.3, 78.7, 2, "99% Zn 3s", "DFT's"], [279.5, 435.5, 14, "99% C 1s", "DFT's"]], "BEB_cross_section_Å²": {"10 eV": 0.518, "12 eV": 1.47, "15 eV": 3.6, "20 eV": 7.93, "30 eV": 14.4, "50 eV": 19.7, "70 eV": 20.9, "100 eV": 20.5, "200 eV": 16.7, "500 eV": 10.2, "1000 eV": 6.33}, "its_peak": {"eV": 76, "Å²": 21.0}, "BEB_rate_coefficient_for_Maxwellian_electrons_m³_per_s": {"kT = 2 eV": 7.7e-16, "kT = 3 eV": 5.3e-15, "kT = 5 eV": 3e-14, "kT = 10 eV": 1.5e-13}, "agreement": "Its first level, at 8.66 eV, is 1% above ωB97M-V's vertical ionisation energy without its spin–orbit shift. Its peak is 11% above that on Hartree–Fock's levels, and its rate at kT = 3 eV is 2% above theirs."}, "in_ωB97M-V": {"dipole_moment_D": 0.23, "mean_polarisability_Å³": 15.5}, "atoms_in_ωB97X-D3(BJ)_Å": "Zn 0.000 0.000 0.000; C -0.808 1.029 1.869; C -0.055 1.973 1.113; C -0.702 2.145 -0.146; C -1.856 1.307 -0.165; C -1.921 0.620 1.080; H -0.579 0.689 2.880; H 0.847 2.487 1.445; H -0.382 2.814 -0.945; H -2.570 1.219 -0.985; H -2.695 -0.087 1.382; C 0.447 -2.879 -0.379; C 1.029 -1.500 -0.719; H 0.394 -3.043 0.710; H -0.577 -3.000 -0.770; H 1.053 -3.700 -0.800; H 2.063 -1.421 -0.342; H 1.098 -1.378 -1.814", "run_times": ["ωB97X-D3(BJ) relaxations of a neutral species, with its vibrations, and its single points in four functionals and with spin–orbit coupling, and its ions at that structure, its Hartree–Fock orbitals and its dipole in small fields, in PySCF (18 atoms): 1,031 s on 8 vCPUs (AMD EPYC).", "ωB97X-D3(BJ) single points of a neutral and its cation, with the neutral's Hartree–Fock orbitals and G0W0 levels, in PySCF (18 atoms): 159 s on 8 vCPUs (AMD EPYC)."]}